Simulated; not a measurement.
{"formula": "Zr2PdSb3", "space_group": "P-4m2", "property": "surface energy and work function", "of": {"face": "(0 0 1)", "termination": "Sb, with Zr at 1.02 Å beneath it as cut"}, "method": {"name": "r²SCAN on a slab", "program": "dft", "known_error": "In our r²SCAN tests, work functions were 0.2 eV too low on average and up to 0.7 (37 faces of 16 crystals), and five elements' mean surface energies within 21% of measurement; compounds' are untested."}, "notes": ["The surface stress is rough: in our test on one face of a metal, it went from 0.8 to 1.9 N/m with the mesh and the thickness.", "The cut breaks 12.8 Zr–Sb (3.10 Å) bonds per nm², for the two new faces together.", "The slab is bare and stoichiometric. A learned potential (PET-OMat) chose its cut and starting positions, from which r²SCAN relaxed it. A reconstruction may have been missed, and no other thickness was tried.", "The values leave out spin–orbit coupling."], "values": {"surface_energy_J_per_m2": 0.77, "work_function_eV": 4.86, "tensile_surface_stress_averaged_over_directions_N_per_m": 0.6, "outer_atoms_move_out_from_slab_middle_A": {"Sb": -0.1}}, "structure": {"cell": {"a": 3.949, "c": 8.665}, "sites": [["Zr", "2g", 0, 0.5, 0.2622], ["Pd", "1a", 0, 0, 0], ["Sb", "1b", 0.5, 0.5, 0], ["Sb", "2g", 0, 0.5, 0.6196]], "relaxed_in": "r²SCAN", "starting_structure": "a calculated one from the Materials Project", "slab": {"atoms": 12, "thickness_A": 17.3, "surface_cell": {"a": 3.95, "b": 3.95, "gamma": 90.0}}}, "ground_state": {"method": "r²SCAN", "program": "dft", "energy_above_hull_meV_per_atom": 87, "magnetic_order": "none"}, "run_times": {"this_property": ["The learned potential PET-OMat, first guess at the structure, which DFT may not use (6 atoms): 9 s on 4 vCPUs (AMD EPYC).", "The learned potential PET-OMat, screening and relaxations of candidate slabs, 3 runs (at most 112 atoms): from 60 s (1 face) to 3.5 min (12 faces) on 16 vCPUs (AMD EPYC), summing to 5.6 min.", "r²SCAN relaxation in a fixed cell, 5 runs (cell with vacuum): from 15 s (12 atoms, 100 k-points, 4 steps) to 2.0 min (48 atoms, 30 k-points, 5 steps) on 16 vCPUs (AMD EPYC), summing to 6.2 min.", "r²SCAN single point, 4 runs: from 45 s (6 atoms, 1,568 k-points) to 76 s (6 atoms, 1,596 k-points) on 4 vCPUs (AMD EPYC), summing to 3.7 min.", "r²SCAN single point, 6 runs: from 33 s (12 atoms, 798 k-points) to 2.1 min (48 atoms, 56 k-points, cell with vacuum) on 16 vCPUs (AMD EPYC), summing to 6.8 min.", "Together these used 5.2 vCPU-hours.", "These runs were for 5 cuts of its faces together."]}}